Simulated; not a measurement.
{"formula": "La2AuTe4", "space_group": "P2_1/m", "property": "relaxed structure and formation energy", "method": {"name": "r²SCAN+rVV10", "program": "dft"}, "notes": ["A learned potential took the relaxation's first steps, and DFT finished it. No distortion of lower symmetry was looked for, except any that an order of spins or orbitals brings, so the crystal may be unstable against one.", "The values with spin–orbit coupling rest on a further run, with no atom moved. All the others leave it out.", "The hull is built from a list of measured and predicted phases of these elements, in the same method. Most of those were relaxed by a learned potential and then loosely by DFT, which in a few left the potential's cell as it was.", "In our tests the cohesive energies of 22 transition metals missed by 0.4 eV per atom on average, and a compound carries its elements' errors in proportion.", "The states at the Fermi level are averaged over about 0.1 eV.", "A label such as La1 counts that element's sites, in the structure's order.", "The formation energy is relative to double hcp La, fcc Au and trigonal Te.", "Our list of phases has no other structure of this formula, so none was compared."], "values": {"formation_energy_eV_per_atom": -1.312, "energy_above_hull_meV_per_atom": 95, "cohesive_energy_eV_per_atom": 4.5, "band_gap_eV": 0.0, "states_at_fermi_level_per_eV_per_atom": 0.12, "unenhanced_sommerfeld_coefficient_mJ_per_K2_per_mol_of_atoms": 0.29, "density_g_per_cm3": 7.53, "volume_Å3_per_atom": 31.03, "magnetic_order": "none", "formation_energy_with_spin_orbit_eV_per_atom": -1.305, "band_gap_with_spin_orbit_eV": 0.0, "states_at_fermi_level_with_spin_orbit_per_eV_per_atom": 0.13, "dimensions_of_bonding": 3, "is_polar": false, "nearest_neighbours_Å": {"Au–Te": 2.66, "La–Te": 3.19}, "neighbours": {"La1": "8 Te at 3.28 to 3.48 Å and 1 Au at 3.32 Å", "La2": "8 Te at 3.19 to 3.50 Å", "Au": "4 Te (2 at 2.66 and 2 at 2.80 Å) and 1 La at 3.32 Å [AuTe₄, with angles of 74, 109 and 132°]", "Te1": "1 Au at 2.66 Å and 4 La (1 at 3.24, 1 at 3.31 and 2 at 3.50 Å)", "Te2": "1 Au at 2.66 Å and 4 La (1 at 3.19, 1 at 3.28 and 2 at 3.43 Å)", "Te3": "1 Au at 2.80 Å, 2 Te at 3.11 and 3.35 Å and 4 La at 3.32 to 3.48 Å"}, "lowest_mixture_of_other_formulas": [{"formula": "LaTe2", "space_group": "P4bm", "share_of_atoms": 0.857, "formation_energy_eV_per_atom": -1.642, "structure_is_from": "the Materials Project"}, {"formula": "Au", "share_of_atoms": 0.143}], "energy_above_that_mixture_meV_per_atom": 95}, "structure": {"cell": {"a": 7.798, "b": 6.462, "c": 8.999, "beta": 106.67}, "sites": [["La", "2e", 0.2244, 0.25, 0.4322], ["La", "2e", 0.2543, 0.25, 0.9364], ["Au", "2e", 0.7804, 0.25, 0.3223], ["Te", "2e", 0.9238, 0.25, 0.0877], ["Te", "2e", 0.9276, 0.25, 0.6275], ["Te", "4f", 0.4806, 0.509, 0.2495]], "relaxed_in": "r²SCAN+rVV10", "before_relaxation": {"source": "a calculated one from the Alexandria database", "space_group": "P2_1/m", "cell": {"a": 7.922, "b": 6.352, "c": 9.084, "beta": 106.49}, "sites": [["La", "2e", 0.2227, 0.25, 0.4322], ["La", "2e", 0.2553, 0.25, 0.9371], ["Au", "2e", 0.7947, 0.25, 0.3265], ["Te", "2e", 0.9193, 0.25, 0.0809], ["Te", "2e", 0.9241, 0.25, 0.6333], ["Te", "4f", 0.4831, 0.5065, 0.2517]]}}, "notes_on_the_results": {"notes": ["Through its 8 Te, La1 shares faces with 2 La, edges with 6 La and 4 Au, and corners with 6 La. Through its 8 Te, La2 shares faces with 2 La, edges with 6 La and 3 Au, and corners with 6 La and 2 Au. Through its 4 Te, Au shares edges with 7 La, and corners with 2 La.", "No lower state came from starting with parallel spins."], "on_the_method": {"known_error": "On compounds with a large volume per atom in our tests, it missed measured formation enthalpies by 0.06 eV per atom and volumes by 1.7% on average. Its competing phases and elements may have used any of our builds. Put on one zero, their energies agreed within 0.13 meV per atom in nine of ten, but about one magnetic run in fifty ended in another state."}}, "run_times": {"relaxation_and_ground_state": ["The learned potential PET-MAD, first guess at the structure, which DFT may not use (14 atoms): 17 s on 4 vCPUs (AMD EPYC).", "r²SCAN+rVV10 single point (14 atoms, 24 k-points, spin-polarised): 32 s on 4 vCPUs (Intel Xeon).", "r²SCAN+rVV10 single point, 4 runs (14 atoms): from 10 s to 15 s (both of those: 80 k-points, spin-polarised, light settings) on 16 vCPUs, summing to 49 s.", "r²SCAN+rVV10 relaxation (14 atoms, 90 k-points, 7 steps): 19 s on 16 vCPUs (AMD EPYC).", "r²SCAN+rVV10 single point with band energies (14 atoms, 100 k-points, bands at 175 k-points): 52 s on 16 vCPUs (AMD EPYC).", "r²SCAN+rVV10 single point with density of states (14 atoms, 48 k-points, 384-point k-mesh for the density of states): 31 s on 16 vCPUs (Intel Xeon).", "r²SCAN+rVV10+SOC single point with density of states (14 atoms, 48 k-points, 384-point k-mesh for the density of states): 1.8 min on 16 vCPUs (Intel Xeon).", "Together these used 72 vCPU-minutes."]}}